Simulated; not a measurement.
{"formula": "Cs2KYbBr6", "space_group": "Fm-3m", "property": "Bader charges", "method": {"name": "r²SCAN+rVV10, with Bader's analysis of the density", "program": "our DFT code", "known_error": "In our tests on over 100 crystals, our DFT code's and VASP's mean charges of an element differed by 0.01 e in the median, and by about 0.3 e at most, in perchlorates, where our DFT code's match a calculation with all the electrons."}, "notes": ["A Bader charge is not an oxidation state: in a salt it's usually smaller, and in an alloy it also counts how the atoms share the space.", "Our own script averages the atoms' charges, and gives any maximum of the density on a bond between two like atoms of a non-metal or metalloid to those atoms.", "The values leave out spin–orbit coupling.", "The remaining notes are on the crystal's structure and ground state.", "r²SCAN binds trivalent Yb too weakly, by about 0.6 eV for each Yb atom beyond its usual error, and divalent YbCl₂ by 0.4, in our tests against measurement. It also puts Yb's filled 4f levels too high, which narrows the gap of a compound of divalent Yb or closes it.", "Beside the open 4f shell of trivalent Ce, Eu or Yb, the gap in r²SCAN+rVV10 usually opens at the 4f levels, and was 4 to 8 times too narrow in our tests on five oxides.", "r²SCAN+rVV10 can choose the wrong magnetic order, or give one to a crystal that really has none."], "caution": "The crystal's structure or ground state is in some doubt; see the notes after the results.", "structure": {"cell": {"a": 11.562}, "sites": [["Cs", "8c", 0.25, 0.25, 0.25], ["K", "4a", 0, 0, 0], ["Yb", "4b", 0.5, 0.5, 0.5], ["Br", "24e", 0.2639, 0, 0]], "relaxed_in": "r²SCAN+rVV10", "starting_structure": "a guess, made by putting other elements into another crystal's structure, and relaxing or resizing it with learned potentials"}, "values": {"mean_charges_e": {"Cs": 0.89, "K": 0.82, "Yb": 1.95, "Br": -0.76}, "mean_basin_volumes_Å3": {"Cs": 44.0, "K": 19.1, "Yb": 14.2, "Br": 43.6}}, "ground_state": {"method": "r²SCAN+rVV10", "program": "our DFT code", "energy_above_hull_meV_per_atom": 21, "magnetic_order": "antiferromagnetic", "kind_of_order_is_decided_in_this_method": false}, "notes_on_the_results": {"notes": ["The remaining notes are on the crystal's structure and ground state.", "The magnetic order is undecided, since the lowest states are too close to rank with confidence. The spins lie 8.1 Å or more apart and hardly couple, so they would be paramagnetic at all but the lowest temperatures.", "A distortion to a lower symmetry strains the crystal by up to 0.9% and shifts atoms by up to 0.01 Å, which is averaged out in the structure that is given."]}, "run_times": {"this_property": ["Our DFT code, r²SCAN+rVV10 single point with Bader charges (20 atoms, 64 k-points, spin-polarised): 27 s on 16 vCPUs (AMD EPYC)."]}}